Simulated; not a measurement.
{"formula": "FeRh5Cu2", "space_group": "I4/mmm", "property": "magnetic moments under pressure", "method": {"name": "r²SCAN, from cells of slightly less and more volume with the shape and atoms relaxed, at 0 K", "program": "dft", "known_error": "In our tests of r²SCAN on three strongly magnetic metals, the net moment's fall with pressure was within 12% of the measured one in two of them, but three times too small in YFe₂, and in 29 crystals whose d ln m/d ln V was 1 or more, another meta-GGA found no magnetic order in half, and typically differed by a factor of two in the rest."}, "notes": ["The remaining notes are on the crystal's structure and ground state.", "r²SCAN puts the magnetic metals Cr, Fe and Co too low in energy beside many of their compounds, so one that has been made can seem unstable, most of all where that element is among its competing phases.", "r²SCAN can give a metal moments that are too large, or that the real one lacks, and can choose the wrong order."], "structure": {"cell": {"a": 3.785, "c": 14.622}, "sites": [["Fe", "2a", 0, 0, 0], ["Rh", "2b", 0, 0, 0.5], ["Rh", "8g", 0, 0.5, 0.1256], ["Cu", "4e", 0, 0, 0.2501]], "relaxed_in": "r²SCAN", "starting_structure": "a calculated one from the Alexandria database"}, "values": {"log_moment_slope_with_log_volume": 0.8, "hydrostatic_bulk_modulus_GPa": 224}, "ground_state": {"method": "r²SCAN", "program": "dft", "energy_above_hull_meV_per_atom": 59, "magnetic_order": "antiferromagnetic"}, "notes_on_the_results": {"notes": ["With 2% less and more volume (steps of 0.02 in ln V), and the shape and atoms relaxed, in the same magnetic order, the pressure changes by +4.70 and −4.25 GPa, which is a bulk modulus of 224 GPa. Each 1% of volume changes a by 0.30% and c by 0.41%.", "The integral of the spin density's size, which is 0.53 μB per atom, changes by −1.59% when squeezed and by +1.61% when stretched, so d ln m/d ln V is 0.80."]}, "run_times": {"this_property": ["r²SCAN relaxation in a fixed cell, 7 runs (16 atoms, 540 k-points, spin-polarised): from 75 s to 2.5 min (both of those: 3 steps) on 16 vCPUs (Intel Xeon), summing to 12 min."]}}